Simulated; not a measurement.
{"material": "In₀.₁₂₅Al₀.₆₂₅Ga₀.₂₅N/In₀.₁₂₅Al₀.₄₃₇₅Ga₀.₄₃₇₅N on GaN(0001)", "family": "junctions of wurtzite nitrides and oxides", "design": {"substrate": "GaN", "face": "0001", "first": "In0.125Al0.625Ga0.25N", "second": "In0.125Al0.4375Ga0.4375N"}, "junction": "In₀.₁₂₅Al₀.₆₂₅Ga₀.₂₅N/In₀.₁₂₅Al₀.₄₃₇₅Ga₀.₄₃₇₅N on GaN(0001)", "substrate": "GaN", "face": "0001", "method": "VASP. Each layer is strained to the substrate's lattice and relaxed in r²SCAN+rVV10. Its band edges are HSE06's, plus the shift that spin–orbit coupling gives the valence edge in r²SCAN. A superlattice of the two, relaxed in r²SCAN, lines them up. An alloy's conduction edge is the centre of its lowest unfolded valley.", "check_against_measurements": {"summary": "Against ten measured wurtzite junctions, all with GaN or ZnO as one side, changes in the barrier for holes were worse than predicting none. That comes from ScAlN on GaN, which missed a second-hand value (Jin et al., 2020, as quoted by Lonergan et al., 2026) by 0.79 eV. Our DFT code gives the same barrier within 0.01, and the cause is unchecked. Scandium was left out of these rules after that was seen. The other nine missed by 0.07 on average, where their measured barriers average only 0.11 and none is over 0.25, so they miss the bar too. Of four barriers for electrons, two came out at about half the measured value, and one at over twice it. Larger barriers are unchecked, and the gaps weren't scored.", "properties": {"barrier for electrons": {"bar": "missed, with only four measured junctions against the six needed, which were 0.18 eV off on barriers that average 0.33", "least_change_taken_as_resolved": "0.35 eV"}, "barrier for holes": {"bar": "missed, with an error in a change of 0.25 eV, or 0.09 without one junction with scandium, where predicting no change has 0.17 and the bar is half of that", "least_change_taken_as_resolved": "0.35 eV"}}, "failed": {"barrier for holes, counting one junction with scandium, which was then left out of the family": "an error in a change of 0.25 eV, against a bar of 0.09 and 0.17 for predicting no change"}}, "limits": "The atoms are at rest and the interfaces abrupt. Each layer is taken as coherent and uniform, whether or not it could be grown so. This method's gaps are mostly too small, by up to about 0.3 eV in cubic III–V compounds, 0.5 in cubic II–VI ones and 0.9 in ZnO, so it can close a narrow gap that is really open. On this polar face the layers' polarisation gives them fields. The barriers are the steps at the interfaces, without those. An alloy's small cell can split its top valence bands without any strain, which lifts its valence edge. The small cell also mixes the valleys, so the conduction edge can lie 0.3 eV above the cell's lowest level, and is then uncertain by about 0.1. The line-up is the mean over two cuts of the alloy's cell, of which the first is shown.", "definition": "A barrier is the step in energy that a carrier meets in passing from the first layer into the second, as the mean of the superlattice's two interfaces. For electrons it is the second layer's conduction edge less the first's, and for holes the first layer's valence edge less the second's.", "barriers_eV": {"HSE06": {"electrons": -0.25, "holes": -0.014}, "HSE06 with spin–orbit coupling": {"electrons": -0.25, "holes": -0.02}}, "alignment_as_calculated": "of type I, with both carriers in the second layer, though its smaller barrier is near enough to zero for the method's error to change the type", "fields_along_0001_in_the_superlattices_layers_MV_per_cm": [1.3, -1.2], "first_layer": {"material": "In0.125Al0.625Ga0.25N", "cell": "one special quasirandom structure of 32 atoms", "unstrained_a_by_Vegards_law_A": 3.177, "mean_strain_in_plane_percent": 0.16, "strain_along_growth_axis_percent": 0.13, "mean_tensile_stress_in_plane_GPa": 0.9, "mean_bond_lengths_A": {"Al–N": 1.907, "Ga–N": 1.953, "In–N": 2.095}, "band_gap_eV": {"HSE06": 3.817, "HSE06 with spin–orbit coupling": 3.817}, "HSE06_valleys_above_conduction_edge_eV": {"Γ": [0.0], "U": [1.69, 1.75, 1.69], "K": [2.22], "M": [2.5, 2.54, 2.47]}, "r2SCAN_splitting_of_top_two_valence_bands_by_strain_and_the_cells_low_symmetry_eV": 0.098, "structure_before_relaxing": {"cell_A": [[6.364, 0.0, 0.0], [-3.182, 5.511, 0.0], [0.0, 0.0, 10.222]], "symbols": ["In", "N", "Al", "N", "Al", "N", "Ga", "N", "Al", "N", "Al", "N", "Ga", "N", "Al", "N", "Ga", "N", "Al", "N", "Al", "N", "In", "N", "Al", "N", "Al", "N", "Ga", "N", "Al", "N"], "positions_A": [[0.0, 1.837, 1.278], [0.0, 1.837, 3.194], [1.591, 0.919, 3.833], [1.591, 0.919, 0.639], [0.0, 1.837, 6.389], [0.0, 1.837, 8.306], [1.591, 0.919, 8.945], [1.591, 0.919, 5.75], [-1.591, 4.593, 1.278], [-1.591, 4.593, 3.194], [0.0, 3.674, 3.833], [0.0, 3.674, 0.639], [-1.591, 4.593, 6.389], [-1.591, 4.593, 8.306], [0.0, 3.674, 8.945], [0.0, 3.674, 5.75], [3.182, 1.837, 1.278], [3.182, 1.837, 3.194], [4.773, 0.919, 3.833], [4.773, 0.919, 0.639], [3.182, 1.837, 6.389], [3.182, 1.837, 8.306], [4.773, 0.919, 8.945], [4.773, 0.919, 5.75], [1.591, 4.593, 1.278], [1.591, 4.593, 3.194], [3.182, 3.674, 3.833], [3.182, 3.674, 0.639], [1.591, 4.593, 6.389], [1.591, 4.593, 8.306], [3.182, 3.674, 8.945], [3.182, 3.674, 5.75]]}, "structure_after_relaxing": {"cell_A": [[6.364, 0.0, 0.0], [-3.182, 5.511, 0.0], [0.0, 0.0, 10.245]], "symbols": ["In", "N", "Al", "N", "Al", "N", "Ga", "N", "Al", "N", "Al", "N", "Ga", "N", "Al", "N", "Ga", "N", "Al", "N", "Al", "N", "In", "N", "Al", "N", "Al", "N", "Ga", "N", "Al", "N"], "positions_A": [[0.031, 1.86, 1.335], [-0.0, 1.828, 3.454], [1.598, 0.894, 3.884], [1.691, 0.83, 0.6], [0.014, 1.85, 6.331], [0.094, 1.943, 8.234], [1.607, 0.931, 8.895], [1.599, 0.934, 5.773], [-1.576, 4.593, 1.254], [-1.588, 4.59, 3.193], [-0.01, 3.686, 3.862], [0.008, 3.82, 0.58], [-1.601, 4.581, 6.391], [-1.6, 4.547, 8.353], [0.013, 3.689, 8.918], [-0.012, 3.657, 5.739], [3.166, 1.841, 1.328], [3.168, 1.829, 3.298], [4.756, 0.898, 3.88], [4.683, 0.83, 0.789], [3.166, 1.856, 6.341], [3.091, 1.956, 8.219], [4.762, 0.925, 8.925], [4.763, 0.946, 5.793], [1.579, 4.578, 1.31], [1.582, 4.574, 3.234], [3.184, 3.675, 3.81], [3.178, 3.714, 0.651], [1.598, 4.565, 6.359], [1.602, 4.447, 8.298], [3.171, 3.673, 8.951], [3.191, 3.644, 5.696]]}}, "second_layer": {"material": "In0.125Al0.4375Ga0.4375N", "cell": "one special quasirandom structure of 32 atoms", "unstrained_a_by_Vegards_law_A": 3.192, "mean_strain_in_plane_percent": -0.31, "strain_along_growth_axis_percent": 0.36, "mean_tensile_stress_in_plane_GPa": -1.1, "mean_bond_lengths_A": {"Al–N": 1.901, "Ga–N": 1.953, "In–N": 2.096}, "band_gap_eV": {"HSE06": 3.553, "HSE06 with spin–orbit coupling": 3.548}, "HSE06_valleys_above_conduction_edge_eV": {"Γ": [0.0], "U": [1.9, 1.91, 1.92], "K": [2.51], "M": [2.79, 2.77, 2.76]}, "r2SCAN_splitting_of_top_two_valence_bands_by_strain_and_the_cells_low_symmetry_eV": 0.024, "structure_before_relaxing": {"cell_A": [[6.364, 0.0, 0.0], [-3.182, 5.511, 0.0], [0.0, 0.0, 10.329]], "symbols": ["Al", "N", "In", "N", "Ga", "N", "Al", "N", "In", "N", "Al", "N", "Ga", "N", "Ga", "N", "Al", "N", "Ga", "N", "Ga", "N", "Al", "N", "Ga", "N", "Ga", "N", "Al", "N", "Al", "N"], "positions_A": [[0.0, 1.837, 1.291], [0.0, 1.837, 3.228], [1.591, 0.919, 3.874], [1.591, 0.919, 0.646], [0.0, 1.837, 6.456], [0.0, 1.837, 8.393], [1.591, 0.919, 9.038], [1.591, 0.919, 5.81], [-1.591, 4.593, 1.291], [-1.591, 4.593, 3.228], [0.0, 3.674, 3.874], [0.0, 3.674, 0.646], [-1.591, 4.593, 6.456], [-1.591, 4.593, 8.393], [0.0, 3.674, 9.038], [0.0, 3.674, 5.81], [3.182, 1.837, 1.291], [3.182, 1.837, 3.228], [4.773, 0.919, 3.874], [4.773, 0.919, 0.646], [3.182, 1.837, 6.456], [3.182, 1.837, 8.393], [4.773, 0.919, 9.038], [4.773, 0.919, 5.81], [1.591, 4.593, 1.291], [1.591, 4.593, 3.228], [3.182, 3.674, 3.874], [3.182, 3.674, 0.646], [1.591, 4.593, 6.456], [1.591, 4.593, 8.393], [3.182, 3.674, 9.038], [3.182, 3.674, 5.81]]}, "structure_after_relaxing": {"cell_A": [[6.364, 0.0, 0.0], [-3.182, 5.511, 0.0], [0.0, 0.0, 10.347]], "symbols": ["Al", "N", "In", "N", "Ga", "N", "Al", "N", "In", "N", "Al", "N", "Ga", "N", "Ga", "N", "Al", "N", "Ga", "N", "Ga", "N", "Al", "N", "Ga", "N", "Ga", "N", "Al", "N", "Al", "N"], "positions_A": [[-0.006, 1.848, 1.227], [-0.09, 1.94, 3.129], [1.596, 0.965, 3.911], [1.584, 1.059, 0.587], [-0.022, 1.835, 6.518], [-0.018, 1.797, 8.459], [1.588, 0.939, 9.034], [1.598, 0.918, 6.018], [-1.603, 4.58, 1.27], [-1.559, 4.471, 3.38], [0.006, 3.655, 3.902], [0.101, 3.591, 0.593], [-1.583, 4.564, 6.512], [-1.624, 4.606, 8.485], [0.026, 3.674, 9.022], [0.046, 3.674, 5.826], [3.182, 1.852, 1.196], [3.278, 1.903, 3.089], [4.773, 0.938, 3.834], [4.775, 0.946, 0.617], [3.21, 1.832, 6.537], [3.199, 1.834, 8.487], [4.774, 0.91, 9.056], [4.773, 0.88, 5.82], [1.592, 4.586, 1.274], [1.556, 4.57, 3.256], [3.173, 3.654, 3.91], [3.072, 3.595, 0.536], [1.59, 4.594, 6.463], [1.625, 4.629, 8.367], [3.156, 3.672, 9.014], [3.145, 3.673, 5.879]]}}, "superlattice_before_relaxing": {"cell_A": [[6.364, 0.0, 0.0], [-3.182, 5.511, 0.0], [0.0, 0.0, 30.889]], "symbols": ["In", "N", "Al", "N", "Al", "N", "Ga", "N", "Al", "N", "Al", "N", "Ga", "N", "Al", "N", "Ga", "N", "Al", "N", "Al", "N", "In", "N", "Al", "N", "Al", "N", "Ga", "N", "Al", "N", "In", "N", "Al", "N", "Al", "N", "Al", "N", "Ga", "N", "Al", "N", "Al", "N", "Al", "N", "Al", "N", "In", "N", "Ga", "N", "Al", "N", "In", "N", "Al", "N", "Ga", "N", "Ga", "N", "Al", "N", "Ga", "N", "Ga", "N", "Al", "N", "Ga", "N", "Ga", "N", "Al", "N", "Al", "N", "Al", "N", "In", "N", "In", "N", "Al", "N", "Al", "N", "Ga", "N", "Ga", "N", "Ga", "N"], "positions_A": [[0.031, 1.86, 1.335], [-0.0, 1.828, 3.454], [1.598, 0.894, 3.884], [1.691, 0.83, 0.6], [0.014, 1.85, 6.331], [0.094, 1.943, 8.234], [1.607, 0.931, 8.895], [1.599, 0.934, 5.773], [-1.576, 4.593, 1.254], [-1.588, 4.59, 3.193], [-0.01, 3.686, 3.862], [0.008, 3.82, 0.58], [-1.601, 4.581, 6.391], [-1.6, 4.547, 8.353], [0.013, 3.689, 8.918], [-0.012, 3.657, 5.739], [3.166, 1.841, 1.328], [3.168, 1.829, 3.298], [4.756, 0.898, 3.88], [4.683, 0.83, 0.789], [3.166, 1.856, 6.341], [3.091, 1.956, 8.219], [4.762, 0.925, 8.925], [4.763, 0.946, 5.793], [1.579, 4.578, 1.31], [1.582, 4.574, 3.234], [3.184, 3.675, 3.81], [3.178, 3.714, 0.651], [1.598, 4.565, 6.359], [1.602, 4.447, 8.298], [3.171, 3.673, 8.951], [3.191, 3.644, 5.696], [0.031, 1.86, 11.58], [-0.0, 1.828, 13.699], [1.598, 0.894, 14.129], [1.691, 0.83, 10.845], [-1.576, 4.593, 11.499], [-1.588, 4.59, 13.438], [-0.01, 3.686, 14.107], [0.008, 3.82, 10.825], [3.166, 1.841, 11.573], [3.168, 1.829, 13.543], [4.756, 0.898, 14.125], [4.683, 0.83, 11.034], [1.579, 4.578, 11.555], [1.582, 4.574, 13.48], [3.184, 3.675, 14.056], [3.178, 3.714, 10.896], [-0.006, 1.848, 16.594], [-0.09, 1.94, 18.497], [1.596, 0.965, 19.279], [1.584, 1.059, 15.955], [-0.022, 1.835, 21.885], [-0.018, 1.797, 23.827], [1.588, 0.939, 24.402], [1.598, 0.918, 21.386], [-1.603, 4.58, 16.638], [-1.559, 4.471, 18.747], [0.006, 3.655, 19.27], [0.101, 3.591, 15.961], [-1.583, 4.564, 21.88], [-1.624, 4.606, 23.853], [0.026, 3.674, 24.39], [0.046, 3.674, 21.193], [3.182, 1.852, 16.564], [3.278, 1.903, 18.457], [4.773, 0.938, 19.202], [4.775, 0.946, 15.985], [3.21, 1.832, 21.905], [3.199, 1.834, 23.855], [4.774, 0.91, 24.423], [4.773, 0.88, 21.187], [1.592, 4.586, 16.642], [1.556, 4.57, 18.624], [3.173, 3.654, 19.278], [3.072, 3.595, 15.904], [1.59, 4.594, 21.831], [1.625, 4.629, 23.734], [3.156, 3.672, 24.382], [3.145, 3.673, 21.247], [-0.006, 1.848, 26.942], [-0.09, 1.94, 28.844], [1.596, 0.965, 29.626], [1.584, 1.059, 26.302], [-1.603, 4.58, 26.985], [-1.559, 4.471, 29.095], [0.006, 3.655, 29.617], [0.101, 3.591, 26.308], [3.182, 1.852, 26.911], [3.278, 1.903, 28.804], [4.773, 0.938, 29.549], [4.775, 0.946, 26.332], [1.592, 4.586, 26.989], [1.556, 4.57, 28.971], [3.173, 3.654, 29.626], [3.072, 3.595, 26.251]]}, "superlattice_after_relaxing": {"cell_A": [[6.364, 0.0, 0.0], [-3.182, 5.511, 0.0], [0.0, 0.0, 30.889]], "symbols": ["In", "N", "Al", "N", "Al", "N", "Ga", "N", "Al", "N", "Al", "N", "Ga", "N", "Al", "N", "Ga", "N", "Al", "N", "Al", "N", "In", "N", "Al", "N", "Al", "N", "Ga", "N", "Al", "N", "In", "N", "Al", "N", "Al", "N", "Al", "N", "Ga", "N", "Al", "N", "Al", "N", "Al", "N", "Al", "N", "In", "N", "Ga", "N", "Al", "N", "In", "N", "Al", "N", "Ga", "N", "Ga", "N", "Al", "N", "Ga", "N", "Ga", "N", "Al", "N", "Ga", "N", "Ga", "N", "Al", "N", "Al", "N", "Al", "N", "In", "N", "In", "N", "Al", "N", "Al", "N", "Ga", "N", "Ga", "N", "Ga", "N"], "positions_A": [[-0.037, 1.845, 1.353], [0.004, 1.825, 3.467], [1.615, 0.889, 3.872], [1.686, 0.83, 0.808], [0.03, 1.851, 6.336], [0.103, 1.945, 8.233], [1.612, 0.927, 8.893], [1.61, 0.936, 5.764], [-1.566, 4.571, 1.312], [-1.572, 4.57, 3.231], [0.009, 3.685, 3.873], [0.013, 3.803, 0.601], [-1.591, 4.583, 6.383], [-1.595, 4.547, 8.344], [0.013, 3.69, 8.918], [0.005, 3.657, 5.744], [3.207, 1.826, 1.357], [3.209, 1.824, 3.318], [4.774, 0.898, 3.924], [4.673, 0.821, 0.585], [3.171, 1.858, 6.343], [3.091, 1.959, 8.216], [4.765, 0.929, 8.911], [4.774, 0.945, 5.819], [1.576, 4.594, 1.287], [1.592, 4.598, 3.221], [3.194, 3.675, 3.817], [3.179, 3.7, 0.727], [1.608, 4.561, 6.376], [1.606, 4.446, 8.307], [3.178, 3.674, 8.952], [3.194, 3.645, 5.699], [0.027, 1.854, 11.56], [-0.01, 1.823, 13.669], [1.592, 0.918, 14.123], [1.692, 0.824, 10.84], [-1.578, 4.593, 11.508], [-1.593, 4.592, 13.458], [0.01, 3.676, 14.083], [0.002, 3.819, 10.821], [3.167, 1.838, 11.563], [3.167, 1.827, 13.522], [4.753, 0.892, 14.101], [4.679, 0.828, 11.013], [1.579, 4.578, 11.535], [1.579, 4.577, 13.445], [3.157, 3.668, 14.043], [3.182, 3.713, 10.891], [-0.012, 1.853, 16.582], [-0.096, 1.949, 18.495], [1.587, 0.972, 19.277], [1.592, 1.043, 16.008], [-0.024, 1.836, 21.886], [-0.022, 1.798, 23.826], [1.585, 0.943, 24.396], [1.595, 0.921, 21.387], [-1.603, 4.564, 16.672], [-1.561, 4.473, 18.775], [0.005, 3.656, 19.281], [0.091, 3.603, 15.94], [-1.585, 4.567, 21.878], [-1.626, 4.61, 23.852], [0.023, 3.674, 24.385], [0.045, 3.675, 21.201], [3.183, 1.851, 16.59], [3.277, 1.911, 18.478], [4.773, 0.941, 19.204], [4.759, 0.938, 16.01], [3.208, 1.831, 21.905], [3.196, 1.834, 23.853], [4.771, 0.913, 24.418], [4.772, 0.881, 21.191], [1.583, 4.58, 16.648], [1.552, 4.57, 18.632], [3.167, 3.658, 19.292], [3.076, 3.592, 15.916], [1.587, 4.597, 21.832], [1.62, 4.633, 23.734], [3.152, 3.674, 24.367], [3.141, 3.675, 21.258], [-0.01, 1.85, 26.938], [-0.094, 1.945, 28.852], [1.606, 0.959, 29.595], [1.578, 1.065, 26.296], [-1.612, 4.581, 26.953], [-1.571, 4.471, 29.057], [0.002, 3.681, 29.585], [0.097, 3.59, 26.303], [3.178, 1.859, 26.894], [3.274, 1.919, 28.785], [4.754, 0.931, 29.516], [4.772, 0.949, 26.327], [1.592, 4.585, 26.966], [1.56, 4.569, 28.942], [3.17, 3.663, 29.62], [3.066, 3.595, 26.23]]}, "run_times": ["r²SCAN+rVV10 relaxation of a strained layer in VASP, 2 runs (32 atoms): 1,102 to 1,411 s each on 16 vCPUs (AMD EPYC, Intel Xeon).", "r²SCAN and HSE06 levels of a strained layer in VASP, 2 runs (32 atoms): 1,476 to 1,730 s each on 16 vCPUs (AMD EPYC).", "r²SCAN levels of a strained layer, without and with spin–orbit coupling, in VASP, 2 runs (32 atoms): 815 to 1,299 s each on 16 vCPUs (AMD EPYC, Intel Xeon).", "r²SCAN relaxation of the superlattice in VASP, 4 runs (96 atoms): 1,075 to 4,435 s each on 60 vCPUs (AMD EPYC)."]}